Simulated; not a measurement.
{"formula": "MnSnF4", "space_group": "C2", "property": "magnetic ground state among collinear orders", "method": {"name": "r²SCAN+U+rVV10 (U = 1.7 eV on Mn)", "program": "dft", "known_error": "On oxides and halides with a U in our tests, it told rightly whether a magnet has a net moment or is an antiferromagnet in 158 of 184, missed measured ordered moments by 0.3 μB on average, and gave an order to 10 of 11 that really have none. Its competing phases and elements may have used any of our builds. Put on one zero, their energies agreed within 0.13 meV per atom in nine of ten, but about one magnetic run in fifty ended in another state."}, "notes": ["The moments are spins alone, and a site's is that within a sphere whose radius is about 0.4 of its atom's shortest bond.", "A label such as Mn1 counts that element's sites, in the structure's order.", "The values with spin–orbit coupling rest on a further run, with no atom moved and the spins started along c. All the others leave it out.", "In our tests on five chlorides and bromides, the gap in r²SCAN with a U was up to 1.5 eV too narrow. We have tested no fluoride, whose gap may be several eV too narrow."], "caution": "Some of these results are doubtful; see the notes after them.", "structure": {"cell": {"a": 13.244, "b": 5.507, "c": 5.222, "beta": 108.71}, "sites": [["Mn", "2a", 0, 0, 0], ["Mn", "2b", 0, 0.4553, 0.5], ["Sn", "4c", 0.2067, 0.5667, 0.2239], ["F", "4c", 0.0597, 0.7198, 0.296], ["F", "4c", 0.0808, 0.2432, 0.2954], ["F", "4c", 0.1328, 0.3985, 0.851], ["F", "4c", 0.1539, 0.8794, 0.9701]], "relaxed_in": "r²SCAN+U+rVV10 (U = 1.7 eV on Mn)", "starting_structure": "a calculated one from the Alexandria database"}, "values": {"magnetic_order": "ferrimagnetic", "kind_of_order_is_decided_in_this_method": true, "net_moment_μB_per_formula_unit": 0.0, "site_moments_μB": {"Mn1": 4.21, "Mn2": -4.23}, "with_spin_orbit": {"sizes_of_spin_moments_μB": {"Mn": 4.22}}, "without_it_on_the_same_k_points": {"sizes_of_spin_moments_μB": {"Mn": 4.22}}, "list_of_orders": [{"order": "the ground state's order (spins opposed in all of the Mn1–Mn2 pairs at 3.62 Å, all at 3.98 Å and all at 6.30 Å)", "energy_meV_per_magnetic_atom": -9.7}, {"order": "spins opposed in all of the Mn1–Mn2 pairs at 3.62 Å, all at 3.98 Å and none at 6.30 Å", "energy_meV_per_magnetic_atom": -9.6}, {"order": "spins opposed in half of the Mn1–Mn2 pairs at 3.62 Å, half at 3.98 Å and all at 6.30 Å", "energy_meV_per_magnetic_atom": -5.3}, {"order": "spins opposed in none of the Mn1–Mn2 pairs at 3.62 Å, all at 3.98 Å and half at 6.30 Å", "energy_meV_per_magnetic_atom": -5.2}, {"order": "parallel spins", "energy_meV_per_magnetic_atom": 0}]}, "ground_state": {"method": "r²SCAN+U+rVV10", "program": "dft", "energy_above_hull_meV_per_atom": 37}, "notes_on_the_results": {"notes": ["By their coarse meshes of k-points, the list's energies can be several meV off.", "In a separate calculation of its elastic constants at 0 K, a strain lowered the structure's energy, so it came out mechanically unstable. These values are for it undistorted.", "Another structure of this formula, one from Alexandria in space group P-1, lies 23 meV per atom below the crystal.", "Its opposed Mn moments are equal, as in an antiferromagnet, and it counts as ferrimagnetic only because no symmetry relates their sites. Spins are opposed in all of the Mn1–Mn2 pairs at 3.62 Å and in all at 3.98 Å.", "This is the lowest state found from ten collinear starts. The list's distances and energies, per Mn, are from rougher runs with fewer k-points, on the structure relaxed from parallel spins. With the two compared states relaxed and with the full k-points, this state lies 9.9 meV per Mn below parallel spins. The list leaves out further states, from −5.1 up."]}}